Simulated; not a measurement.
{"formula": "Nb5S2", "space_group": "C2/c", "property": "optical response and colour of a metal", "method": {"name": "r²SCAN", "program": "dft", "known_error": "In our tests on 21 metals, its reflectance near 633 nm missed the measured one by 4 percentage points in the median, but by 19 to 28 in copper, TiN and AuAl₂, and in an earlier test by 38 in VN."}, "notes": ["The spectrum is that of independent particles, without local fields or spin–orbit coupling. The free electrons' damping isn't calculated, but taken as 0.1 eV. The transitions between bands are smeared by 0.1 eV, and their lifetimes, which would smooth peaks and dips, are left out.", "A reflectance is a flat surface's at normal incidence, and the colour is that of its mirror reflection in daylight. They and ε are means over polarisations. The film is free-standing and has that mean ε, and the sunlight is AM1.5G. The sphere is far smaller than the wavelength, and a value for a range is a mean over photon energy.", "The lowest plasmon is taken as the first energy at which ε₁ rises through zero with an ε₂ under 2, or under 5 if that zero is sharp. The strongest peak of energy loss can lie far higher. Over 8 eV ε₁ often grazes zero, so the plasmon can be many eV wide, and another zero could have counted. Its energy hasn't been tested against measurement."], "values": {"unscreened_plasma_energy_of_free_electrons_eV": 2.99, "least_unscreened_plasma_energy_over_polarisations_eV": 2.12, "polarisation_of_plasmon_and_onset": "in the direction in which the crystal conducts best", "lowest_plasmon_eV": 21.84, "interband_onset_eV": null, "reflectance_percent": {"450 nm": 56, "550 nm": 57, "633 nm": 58, "650 nm": 58}, "permittivity_at_633_nm": {"ε1": 2.6, "ε2": 28}, "interband_ε2": {"0.5 eV": 85, "0.75 eV": 58, "1 eV": 45, "1.25 eV": 39, "1.5 eV": 34, "2 eV": 28, "3 eV": 20, "5 eV": 9.9}, "colour_CIELAB": {"L*": 80, "a*": 0, "b*": 1, "C*": 1}, "sunlight_absorbed_by_an_opaque_piece_percent": 39, "daylight_through_a_10_nm_film_percent": 16, "width_of_hyperbolic_range_eV": 0.0, "absorption_of_a_small_sphere_in_water_um2_per_um3": {"400 to 700 nm": 11, "700 to 1350 nm": 3.9}, "mean_interband_ε2_from_800_to_2500_nm": 50}, "structure": {"cell": {"a": 13.886, "b": 5.568, "c": 5.972, "beta": 95.3}, "sites": [["Nb", "4e", 0, 0.0932, 0.25], ["Nb", "8f", 0.0924, 0.4243, 0.918], ["Nb", "8f", 0.2247, 0.1316, 0.2769], ["S", "8f", 0.1132, 0.173, 0.5855]], "relaxed_in": "r²SCAN", "starting_structure": "a calculated one from the Alexandria database"}, "ground_state": {"method": "r²SCAN", "program": "dft", "energy_above_hull_meV_per_atom": 111, "magnetic_order": "none"}, "notes_on_the_results": {"notes": ["The free electrons' plasma energy is 2.99 eV (3.5 at 10° from c, 3.2 at 16° from a and 2.1 along b). The plasmon is given for light polarised in the direction in which the crystal conducts best. That polarisation's ε₁ first rises through zero at 0.97 eV, but with an ε₂ of 44 that is too damped to count as a plasmon. The lowest zero that is sharp, or has little loss, is the plasmon at 21.84 eV.", "For light polarised in the direction in which the crystal conducts best, the ε₂ of the transitions between bands is already over 1 at 0.3 eV, the lowest energy that is looked at, so no onset is given. A clear window, in which it stays under 1 just above the plasmon, is looked for only where the plasmon lies under 5 eV.", "At 633 nm, depending on the polarisation, the reflectance runs from 56 to 59%, a contrast of 3 points.", "The absorption of a small sphere of it in water has no strong, clear peak between 0.5 and 5 eV, but rises to 54 μm² per μm³ by 5 eV. The sphere's plasmon needs ε₁ near −3.5 and a small ε₂.", "From 2.18 eV to 3.17 eV, ε₁ is negative for one polarisation and positive for another, and that is the widest of several such stretches. But to count as hyperbolic it has to be larger in size than ε₂ in both, and no such range is 0.05 eV wide. Within that stretch it comes nearest at 2.58 eV, where ε is −1.6 + 25i at 8° from a and 1.1 + 21i nearly perpendicular to the ab plane."]}, "run_times": {"this_property": ["r²SCAN single point with independent-particle optics (14 atoms, 288 k-points, 144-point k-mesh for the optics, 198 bands, k·p interpolation between the k-points): 63 s on 16 vCPUs (AMD EPYC)."]}}